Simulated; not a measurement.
{"formula": "Mn5Si", "space_group": "Cmmm", "property": "magnetic moments under pressure", "method": {"name": "r²SCAN, from cells of slightly less and more volume with the shape and atoms relaxed, at 0 K", "program": "dft", "known_error": "In our tests of r²SCAN on three strongly magnetic metals, the net moment's fall with pressure was within 12% of the measured one in two of them, but three times too small in YFe₂, and in 29 crystals whose d ln m/d ln V was 1 or more, another meta-GGA found no magnetic order in half, and typically differed by a factor of two in the rest."}, "notes": ["r²SCAN can give V, Cr or Mn moments that are too large, or that the real metal lacks, and may then make it far too soft. In one test, on ten metals in which a third or more of the atoms were of those elements and had at least 1 μB, three bulk moduli were 24 to 43% below the measured ones, and the rest within 18%.", "The remaining notes are on the crystal's structure and ground state.", "r²SCAN can give a metal moments that are too large, or that the real one lacks, and can choose the wrong order.", "r²SCAN's large moments on Mn made several metals' volumes over 5% too large in our tests."], "caution": "The crystal's structure or ground state is in some doubt; see the notes after the results.", "structure": {"cell": {"a": 3.837, "b": 10.786, "c": 3.827}, "sites": [["Mn", "2a", 0, 0, 0], ["Mn", "4i", 0, 0.3375, 0], ["Mn", "4j", 0, 0.1643, 0.5], ["Si", "2c", 0.5, 0, 0.5]], "relaxed_in": "r²SCAN", "starting_structure": "a guess, made by putting other elements into a known structure and scaling its cell"}, "values": {"log_moment_slope_with_log_volume": 0.95, "hydrostatic_bulk_modulus_GPa": 91.5}, "ground_state": {"method": "r²SCAN", "program": "dft", "energy_above_hull_meV_per_atom": 44, "magnetic_order": "ferrimagnetic", "kind_of_order_is_decided_in_this_method": false}, "notes_on_the_results": {"notes": ["With 2% less and more volume (steps of 0.02 in ln V), and the shape and atoms relaxed, in the same magnetic order, the pressure changes by +1.86 and −1.81 GPa, which is a bulk modulus of 91.5 GPa. Each 1% of volume changes a by 0.30%, b by 0.42% and c by 0.28%.", "The integral of the spin density's size, which is 2.94 μB per atom, changes by −1.98% when squeezed and by +1.80% when stretched, so d ln m/d ln V is 0.95. The net moment changes by −0.011 and +0.042 μB per formula unit.", "The remaining notes are on the crystal's structure and ground state.", "The magnetic order is undecided, since most of the net moment is that of Mn spins, alone or in chains or layers, on which the other spins' couplings largely cancel, and no order was obtained that differs only in that these alternate.", "A non-collinear magnetic order, of which none was calculated, is likely to be lower.", "In its magnetic order, a distortion shifts atoms by up to 0.09 Å, which is averaged out in the structure that is given."]}, "run_times": {"this_property": ["r²SCAN relaxation in a fixed cell, 6 runs (6 atoms, 1,200 k-points, spin-polarised): from 25 s (2 steps) to 60 s (5 steps) on 16 vCPUs (AMD EPYC), summing to 4.1 min."]}}